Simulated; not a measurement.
{"formula": "BaNb4O6", "space_group": "P4/mmm", "property": "core-level shift in X-ray photoemission", "of": {"line": "O 1s", "reference": "IrO₂, in space group 136"}, "method": {"name": "r²SCAN without spin–orbit coupling, with a core electron lifted to the Fermi level on one atom in a supercell of 44 atoms, and the valence electrons relaxed (ΔSCF). Our own script subtracts the reference crystal's result", "program": "VASP 6.6.1", "known_error": "In our tests on 43 lines of metals it missed the measured shifts by 0.3 eV on average, and Pd's and Pt's in intermetallics were about 0.6 too high."}, "notes": ["The sites of O are numbered as the structure lists them, and a value without a site is the mean over its atoms.", "A positive shift is a higher binding energy than the reference's. The initial-state part is from the level's depth in the ground state, and the screening part is positive where the hole is screened less well than in the reference. Satellites, vibrations and surfaces are left out.", "The level's depth is from the crystal's own cell, and the screening part from two runs of the supercell with the same settings, with the hole and without. There the hole's atom is a species of its own, and the others may have softer PAW files.", "The reference was calculated at its measured structure."], "values": {"binding_energy_from_the_fermi_level_eV": 530.78, "binding_energy_shift_eV": 0.78, "initial_state_part_eV": 0.16, "screening_part_eV": 0.62, "binding_energy_from_the_fermi_level_by_site_eV": {"O1": 531.58, "O2": 529.79, "O3": 530.83}, "binding_energy_shift_by_site_eV": {"O1": 1.58, "O2": -0.21, "O3": 0.83}, "initial_state_part_by_site_eV": {"O1": 0.83, "O2": -0.7, "O3": 0.22}, "screening_part_by_site_eV": {"O1": 0.75, "O2": 0.49, "O3": 0.61}, "counted_from": "the Fermi level", "reference_counted_from": "the Fermi level"}, "structure": {"cell": {"a": 4.193, "c": 8.215}, "sites": [["Ba", "1a", 0, 0, 0], ["Nb", "2e", 0, 0.5, 0.5], ["Nb", "2h", 0.5, 0.5, 0.2536], ["O", "1b", 0, 0, 0.5], ["O", "1c", 0.5, 0.5, 0], ["O", "4i", 0, 0.5, 0.243]], "relaxed_in": "r²SCAN", "starting_structure": "a calculated one from the Materials Project"}, "ground_state": {"method": "r²SCAN", "program": "our DFT code", "energy_above_hull_meV_per_atom": 0, "magnetic_order": "none"}, "run_times": {"this_property": ["VASP, r²SCAN ground state with its core levels, 2 runs: 61 s (6 atoms, 1,408 k-points) and 99 s (11 atoms, 576 k-points) on 16 vCPUs (AMD EPYC).", "VASP, r²SCAN ΔSCF core-level binding energy from a ground state and a core-hole run, 4 runs: from 4.3 min (44 atoms, 36 k-points) to 15 min (48 atoms, 75 k-points) on 16 vCPUs, summing to 32 min.", "Together these used 9.2 vCPU-hours.", "Its runs, timed or not, include those on its reference."]}}